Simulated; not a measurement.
{"formula": "Nb10Si6C", "space_group": "P-31m", "property": "relaxed structure and formation energy", "method": {"name": "r²SCAN", "program": "dft", "known_error": "On alloys and other crystals with few anions or none in our tests, it missed measured formation enthalpies by 0.05 eV per atom and volumes by 1.5% on average. Its competing phases and elements may have used one too. Put on one zero, their energies agreed within 0.13 meV per atom in nine of ten, but about one magnetic run in fifty ended in another state."}, "notes": ["A learned potential took the relaxation's first steps, and DFT finished it. No distortion of lower symmetry was looked for, except any that an order of spins or orbitals brings, so the crystal may be unstable against one.", "The hull is built from a list of measured and predicted phases of these elements, in the same method. Most of those were relaxed by a learned potential and then loosely by DFT, which in a few left the potential's cell as it was.", "In our tests the cohesive energies of 22 transition metals missed by 0.4 eV per atom on average, and a compound carries its elements' errors in proportion.", "The states at the Fermi level are averaged over about 0.1 eV.", "A label such as Nb1 counts that element's sites, in the structure's order.", "The formation energy is relative to bcc Nb, diamond Si and graphite.", "Our list of phases has no other structure of this formula, so none was compared."], "structure": {"cell": {"a": 7.566, "c": 5.248}, "sites": [["Nb", "2c", "1/3", "2/3", 0], ["Nb", "2d", "1/3", "2/3", 0.5], ["Nb", "6k", 0.2415, 0, 0.2441], ["Si", "6k", 0.3998, 0, 0.7412], ["C", "1a", 0, 0, 0]], "relaxed_in": "r²SCAN", "before_relaxation": {"source": "a guess, made by putting other elements into another crystal's structure, and relaxing or resizing it with learned potentials", "space_group": "P-31m", "cell": {"a": 7.566, "c": 5.234}, "sites": [["Nb", "2c", "1/3", "2/3", 0], ["Nb", "2d", "1/3", "2/3", 0.5], ["Nb", "6k", 0.2407, 0, 0.2458], ["Si", "6k", 0.4013, 0, 0.7423], ["C", "1a", 0, 0, 0]]}}, "values": {"formation_energy_eV_per_atom": -0.748, "energy_above_hull_meV_per_atom": 0, "cohesive_energy_eV_per_atom": 6.63, "band_gap_eV": 0.0, "states_at_fermi_level_per_eV_per_atom": 0.51, "unenhanced_sommerfeld_coefficient_mJ_per_K2_per_mol_of_atoms": 1.21, "density_g_per_cm3": 7.08, "volume_Å3_per_atom": 15.31, "magnetic_order": "none", "dimensions_of_bonding": 3, "is_polar": false, "nearest_neighbours_Å": {"Nb–C": 2.23, "Nb–Nb": 2.62, "Nb–Si": 2.64}, "neighbours": {"Nb1": "8 Nb (2 at 2.62 and 6 at 3.20 Å) and 6 Si at 2.68 Å", "Nb2": "8 Nb (2 at 2.62 and 6 at 3.22 Å) and 6 Si at 2.64 Å", "Nb3": "1 C at 2.23 Å, 5 Si at 2.64 to 2.90 Å and 10 Nb at 3.15 to 3.25 Å", "Si": "9 Nb at 2.64 to 2.90 Å and 1 Si at 2.95 Å", "C": "6 Nb at 2.23 Å [CNb₆ octahedron]"}, "lowest_mixture_of_other_formulas": [{"formula": "Nb5Si3C", "space_group": "P6_3/mcm", "share_of_atoms": 0.529, "formation_energy_eV_per_atom": -0.721, "structure_is_from": "our own calculations"}, {"formula": "Nb5Si3", "space_group": "I4/mcm", "share_of_atoms": 0.471, "formation_energy_eV_per_atom": -0.738, "structure_is_from": "the Materials Project"}], "energy_above_that_mixture_meV_per_atom": -18}, "notes_on_the_results": {"notes": ["The relaxed crystal is itself among the listed phases, one built by analogy with a form of Nb₁₀Ge₆C.", "No lower state came from starting with parallel spins."]}, "run_times": {"relaxation_and_ground_state": ["The learned potential PET-MAD, first guess at the structure, which DFT may not use (17 atoms): 12 s on 4 vCPUs (AMD EPYC).", "r²SCAN single point, 2 runs (17 atoms): 15 s (45 k-points, spin-polarised) and 28 s (175 k-points, light settings) on 4 vCPUs.", "r²SCAN single point, 3 runs (17 atoms): from 10 s (175 k-points, spin-polarised, light settings) to 13 s (490 k-points) on 16 vCPUs (AMD EPYC), summing to 34 s.", "r²SCAN relaxation (17 atoms, 175 k-points, 4 steps): 9 s on 16 vCPUs (AMD EPYC).", "r²SCAN single point with band energies (17 atoms, 162 k-points, bands at 120 k-points): 14 s on 16 vCPUs (AMD EPYC).", "Together these used 19 vCPU-minutes."]}}